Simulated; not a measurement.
{"formula": "K3Ag3Bi2", "space_group": "R-3m", "property": "band gap", "method": {"name": "HSE06, without phonons or spin–orbit coupling, but for the values that name the coupling", "program": "dft", "known_error": "In our tests on 56 compounds of Tl, Pb or Bi, HSE06 without spin–orbit coupling missed the measured gap by 0.5 eV on average, and was usually too wide."}, "notes": ["HSE06's band edges were sought on its k-mesh, at points where the ground state's bands lie at or near their edges, and where its own levels pointed to a narrower gap. So a place that symmetry doesn't fix is usually taken from those bands, and is only rough.", "The change that spin–orbit coupling makes to the gap is from HSE06 made self-consistent with it.", "In our tests on 16 gaps under 4 eV, HSE06 with the coupling was 0.2 eV narrower than measured on average, and it can be 1 eV narrower in an ionic crystal.", "Coordinates of k are in the reciprocal axes of the conventional cell."], "structure": {"cell": {"a": 6.121, "c": 22.935}, "sites": [["K", "3a", 0, 0, 0], ["K", "6c", 0, 0, 0.4163], ["Ag", "9d", 0.5, 0, 0.5], ["Bi", "6c", 0, 0, 0.2616]], "relaxed_in": "r²SCAN+rVV10", "starting_structure": "a calculated one, made by putting other elements into a structure from the Materials Project or the Crystallography Open Database and relaxing it with the learned potential PET-OMat"}, "values": {"band_gap_eV": 1.48, "gap_type": "indirect, but nearly direct", "valence_top_at": "near k = (0.17, 0.33, 1.33)", "conduction_bottom_at": "zone-boundary point k = (0, 0, 1.5)", "least_direct_gap_eV": 1.49, "least_direct_gap_at": "zone-boundary point k = (0, 0, 1.5)", "band_gap_with_spin_orbit_eV": 1.11, "gap_type_with_spin_orbit": "direct, or nearly so", "least_direct_gap_with_spin_orbit_eV": 1.11}, "ground_state": {"method": "r²SCAN+rVV10", "program": "dft", "energy_above_hull_meV_per_atom": 6, "band_gap_eV": 1.22, "band_gap_with_spin_orbit_eV": 0.9, "magnetic_order": "none"}, "run_times": {"this_property": ["HSE06 single point with band energies, 2 runs (8 atoms): 15 s (16 k-points, bands at 2 k-points) and 30 s (108 k-points, bands at 4 k-points) on 16 vCPUs (AMD EPYC).", "HSE06+SOC single point with band energies (8 atoms, 16 k-points, bands at 2 k-points): 53 s on 16 vCPUs (AMD EPYC).", "Together these used 26 vCPU-minutes."]}}